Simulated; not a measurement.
{"series": "C between the atoms in different crystals, at a charge of +4, as a scatterer of heat", "what_changes": "the host, in order of its own conductivity", "about": "These values are gathered from the members' own records, and the series may have further members that aren't given here. A pair of members is compared in the methods that have both. The methods disagree on it if two put it in opposite orders, each by more than any stated margin, and it's otherwise too close to tell if one is within that margin. Signs are counted likewise. A percentage is null where the mean size is within the margin. Agreement between methods doesn't show that they're right.", "quantities": [{"quantity": "the thermal resistivity that 1e20 defects per cm³ add at 300 K, in m K/kW", "methods_and_checks": ["Each value is from VASP's force constants in that method, our T-matrix for one defect, and phono3py's Boltzmann equation, with our own sum over the three lowest branches. HSE06 and PBEsol take part of their force constants from r²SCAN, so the three aren't independent. Scattering by free carriers is left out, and for dopants that give them the measured added resistivity is typically four times r²SCAN's. For other impurities r²SCAN's is typically off by a factor of 1.6, either way. Both missed our pass mark of 1.5. Defects nearly always lower the conductivity, so the tally of signs says little here."], "members": [{"member": "In2O3", "r²SCAN": 42.6, "HSE06": 44.4, "PBEsol": 47.6}, {"member": "β-Ga2O3", "note": "It's rough in HSE06 and PBEsol, for a reason that its own record gives.", "r²SCAN": 52.9, "HSE06": 58.9, "PBEsol": 56.1}, {"member": "Al2O3", "r²SCAN": 9.87, "HSE06": 10.1, "PBEsol": 10.7}, {"member": "MgO", "r²SCAN": 13.9, "HSE06": 14.0, "PBEsol": 15.0}], "agreement": {"all methods": {"on_each_member's_sign": {"agree": 4, "disagree": 0}, "on_each_pair's_order": {"agree": 6, "disagree": 0}}, "HSE06 against r²SCAN": {"on_each_member's_sign": {"agree": 4, "disagree": 0}, "on_each_pair's_order": {"agree": 6, "disagree": 0}, "mean_difference": 2.03, "mean_absolute_difference_as_percent_of_the_mean_size": 6.8, "mean_absolute_difference_in_changes_between_members_as_percent_of_their_mean_size": 12.2}, "PBEsol against r²SCAN": {"on_each_member's_sign": {"agree": 4, "disagree": 0}, "on_each_pair's_order": {"agree": 6, "disagree": 0}, "mean_difference": 2.53, "mean_absolute_difference_as_percent_of_the_mean_size": 8.5, "mean_absolute_difference_in_changes_between_members_as_percent_of_their_mean_size": 9.3}}}, {"quantity": "the fall in the conductivity, as a mean over directions, at 300 K with 1e20 defects per cm³, in per cent", "methods_and_checks": ["Each value is from VASP's force constants in that method, our T-matrix for one defect, and phono3py's Boltzmann equation, with our own sum over the three lowest branches. HSE06 and PBEsol take part of their force constants from r²SCAN, so the three aren't independent. Scattering by free carriers is left out, and for dopants that give them the measured added resistivity is typically four times r²SCAN's. For other impurities r²SCAN's is typically off by a factor of 1.6, either way. Both missed our pass mark of 1.5. Defects nearly always lower the conductivity, so the tally of signs says little here."], "members": [{"member": "In2O3", "r²SCAN": 35.4, "HSE06": 35.3, "PBEsol": 36.7}, {"member": "β-Ga2O3", "note": "It's rough in HSE06 and PBEsol, for a reason that its own record gives.", "r²SCAN": 50.1, "HSE06": 49.2, "PBEsol": 49.1}, {"member": "Al2O3", "r²SCAN": 27.7, "HSE06": 27.0, "PBEsol": 27.8}, {"member": "MgO", "r²SCAN": 41.1, "HSE06": 41.7, "PBEsol": 43.1}], "agreement": {"margin": 1.0, "all methods": {"on_each_member's_sign": {"agree": 4, "disagree": 0}, "on_each_pair's_order": {"agree": 6, "disagree": 0}}, "HSE06 against r²SCAN": {"on_each_member's_sign": {"agree": 4, "disagree": 0}, "on_each_pair's_order": {"agree": 6, "disagree": 0}, "mean_difference": -0.275, "mean_absolute_difference_as_percent_of_the_mean_size": 1.5, "mean_absolute_difference_in_changes_between_members_as_percent_of_their_mean_size": 7.0}, "PBEsol against r²SCAN": {"on_each_member's_sign": {"agree": 4, "disagree": 0}, "on_each_pair's_order": {"agree": 6, "disagree": 0}, "mean_difference": 0.6, "mean_absolute_difference_as_percent_of_the_mean_size": 2.9, "mean_absolute_difference_in_changes_between_members_as_percent_of_their_mean_size": 14.0}}}]}